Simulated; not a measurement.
{"title": "PCl₃(g) → PCl₂* + Cl*, at the two atoms of one dimer (bare Si and bare Si) on otherwise H-covered Si(001)-2×1", "sort": "dissociative adsorption", "process": "epitaxy on Si from the vapour, or its doping, pretreatment or contamination", "equation": "PCl₃(g) → PCl₂* + Cl*", "surface": "H-covered Si(001)-2×1: rows of dimers, eight to a cell. Each dangling bond bears H, except at the reacting site. The site is the two atoms of one dimer (Si and Si), which are bare. What it costs to uncover a site isn't counted. In the equation, * marks a group on the surface.", "molecules": ["phosphorus trichloride"], "series": [{"series": "dissociative adsorption, as the reaction changes (crystal: Si; face: (001)-2×1; cover of the other sites: H; at the two atoms of one dimer (bare Si and bare Si))", "what_changes": "the reaction", "here": "PCl₃(g) → PCl₂* + Cl*"}, {"series": "dissociative adsorption, as the crystal changes (reaction: PCl₃(g) → PCl₂* + Cl*; face: (001)-2×1; cover of the other sites: H; site: the two atoms of one dimer)", "what_changes": "the crystal", "here": "Si, at the two atoms of one dimer (bare Si and bare Si)"}, {"series": "dissociative adsorption, as the face changes (reaction: PCl₃(g) → PCl₂* + Cl*; crystal: Si; cover of the other sites: H)", "what_changes": "the face", "here": "(001)-2×1, at the two atoms of one dimer (bare Si and bare Si)"}, {"series": "dissociative adsorption, as the cover of the other sites changes (reaction: PCl₃(g) → PCl₂* + Cl*; crystal: Si; face: (001)-2×1; at the two atoms of one dimer (bare Si and bare Si))", "what_changes": "the cover of the other sites", "here": "H"}, {"series": "dissociative adsorption, as the site changes (reaction: PCl₃(g) → PCl₂* + Cl*; crystal: Si; face: (001)-2×1; cover of the other sites: H)", "what_changes": "the site", "here": "at the two atoms of one dimer (bare Si and bare Si)"}], "method": {"slab": "The slab has 7 atomic layers, and was built at the bulk's r²SCAN+rVV10 lattice constants. Its lowest two layers are held, as is the underside's ending of H. The top's reconstruction and cover were chosen, and weren't tested against others. For this record DFT relaxed all but the 64 held atoms of the slab's 158 (Si₁₁₂H₄₆), in a periodic cell of 15.37 by 15.37 Å at 90° (2.36 nm²) that is 27.5 Å high. Any DFT that went into making the slab beforehand, as for its lattice constants, was done in our DFT code, another plane-wave PAW code.", "dft": "Plane-wave PAW DFT in VASP 6.6.1, with a cutoff of 500 eV, the single k-point (0.25, 0.25), Gaussian smearing of 0.02 eV and a dipole correction. Each gas is one molecule in a box, at the same cutoff. The PAW datasets are VASP's Cl_h, H_GW, P_h and Si, whose projectors are applied in real space on slabs. Structures were converged on r²SCAN+rVV10's own forces, to 0.03 eV/Å unless a doubt says otherwise, by our optimiser, in which a learned potential only chooses the next point. Each energy is then a single point from a fresh start, with its total moment held at a whole number. Where a closed shell on a slab had orbitals that polarise easily, or a narrow gap, a start with opposed moments was tried too, and a triplet if that won, if the gap was narrow or, in r²SCAN+rVV10, if one atom had filled and empty levels close together. A molecule with a small gap was tried at other total moments. Other methods began from r²SCAN+rVV10's moments, and on a slab kept an open shell's total. The lowest state is given, and that search can miss a lower one. The values in HSE06-D3(BJ), rev-vdW-DF2 and RPBE are such single points on r²SCAN+rVV10's structures, and not those methods' own minima or saddles. RPBE has no dispersion term, so can put a state that dispersion binds, as it does a large adsorbed molecule, far too high. Short launches in RPBE start each run, seed its spins, and print the charges of r²SCAN+rVV10's orbitals, which they then hold still. Their energies and forces, of which VASP can warn, aren't used.", "search": "Paths were searched with the potential PET-MAD (PET-MAD-S 1.6, learned from r²SCAN without spin), with D3(BJ) added. From 2 choices of reacting atoms it relaxed 176 poses with the bonds half made, tried to climb from 25 of them to saddles, and drove the bonds from 10 other starts, and found 11 paths, repeats included. 3 of the lowest paths were then tried in DFT. The record gives one that runs downhill from the gas if there is one, and otherwise the lowest, preferring those without side reactions. Each saddle has a negative curvature in DFT, and was followed down on both sides. A lower path, or another reaction altogether, may exist. Any barrier between the gas and the path's start wasn't searched for in DFT.", "clusters": "A value “on a cluster” is the slab's in HSE06-D3(BJ), plus the named method's less HSE06-D3(BJ)'s on H12Cl3PSi9, which is cut from each structure around the reacting atoms, with H on its 12 cut bonds. A gas is its own cluster. Those runs are PySCF's, all-electron and scalar-relativistic (X2C), with density fitting and no counterpoise correction. The functionals are in x2c-TZVPPall with added diffuse functions, and the VV10 and rVV10 terms are evaluated on densities that were converged without them. Whatever the cluster leaves out, such as most of a molecule's binding by dispersion, stays the hybrid's. As a test of the cut, the change from r²SCAN+rVV10 to HSE06-D3(BJ) in the reaction energy differs by 0.06 eV between cluster and slab, or 2% of that value. In six other cases, ωB97M-V's values on a cluster lay a mean 0.07 eV (6%) from its values on the whole slab in our DFT code, mostly binding more, and 0.19 eV (25%) for one adsorption.", "zero_point_terms": "They are harmonic, from the vibrations of 10 atoms at and around the reacting bonds, with all the others held. Each is for r²SCAN+rVV10's own states, and needn't suit a method whose value is between others. DFT's are from central differences of 0.03 Å, which soften the turning of an X–H, so that a free H₂'s or HF's reads up to about 200i cm⁻¹. "}, "known_errors": ["This sort of step missed our check against measurements. Against 3 measured activation energies of hydrides' and HCl's sticking on Si(001) and Ge(001), with zero-point terms added and the lowest of our mechanisms for each, r²SCAN+rVV10 was off by 0.33 eV on average (98% of their mean size), and too low in each. On the same structures the error was 0.26 eV (77%) in HSE06-D3(BJ), 0.21 eV (62%) in rev-vdW-DF2, 0.19 eV (57%) in RPBE. An apparent activation energy of sticking is only a rough measure of the saddle's energy from the gas. These checks, and any counts of repeated searches, are from calculations in our DFT code, another code. On our DFT code's structures for 81 cases, VASP's barriers and energies differed from that code's by a mean 0.016 eV in r²SCAN+rVV10 (1.4% of their mean size), by 0.009 eV or less in HSE06-D3(BJ) and RPBE (under 1%), and by 0.031 eV in rev-vdW-DF2 (3%). In the 38 quickest of 64 cases that were repeated whole, r²SCAN+rVV10's values differed by a median 0.013 eV (1%). But three of those searches ended with another path or site, and had values up to fourfold, or 1.5 eV, apart.", "In 94 random steps of this kind, a second search with two to four times the tries found a path more than 0.1 eV lower, or one with no barrier, in 6, where barriers averaged 1.0 eV. Six slower ones hadn't ended, and neither search can find a mechanism that wasn't among its routes.", "In our DFT code, a finer k-mesh moved barriers and reaction energies by under 0.01 eV on average (under 1%), and by 0.17 eV at most.", "Energies are electronic ones, extrapolated to no smearing, with no zero-point, thermal or entropy terms and no spin–orbit coupling. They hold for this slab and coverage, and the slab's size wasn't varied for this case."], "reacting_bonds": {"site_and_mechanism": "PCl₂ goes to a surface Si atom and Cl to the other", "bonds_to_form": ["P159–Si11", "Cl160–Si12"], "bonds_to_break": ["P159–Cl160"]}, "outcome": "One saddle was found on the path.", "values": [{"quantity": "barrier", "definition": "The energy of the saddle less that of the path's start.", "eV": null, "withheld_because": ["The single point of the saddle, whose energy is the one used, lies 0.37 eV below the run that made its structure, so the two are probably in different electronic states."]}, {"quantity": "saddle's energy from the gas", "definition": "The energy of the saddle less that of the reactants apart. It's negative where the saddle lies below the gas's level.", "eV": null, "withheld_because": ["The single point of the saddle, whose energy is the one used, lies 0.37 eV below the run that made its structure, so the two are probably in different electronic states."]}, {"quantity": "reverse barrier", "definition": "The energy of the saddle less that of the path's end.", "eV": null, "withheld_because": ["The single point of the saddle, whose energy is the one used, lies 0.37 eV below the run that made its structure, so the two are probably in different electronic states."]}, {"quantity": "adsorption energy", "definition": "The energy of the path's start less that of the reactants apart. It's negative where the gas binds. In that state Si11–P159 formed already, though none of the step's bonds has parted. Only places near the reacting sites were searched.", "eV": {"r²SCAN+rVV10": -1.01, "HSE06-D3(BJ)": -1.18, "rev-vdW-DF2": -0.9, "RPBE": 0.0, "ωB97M-V on a cluster": -0.97}, "agreement": "The slab's 3 methods with dispersion agree on the sign, and span 0.28 eV, or 28% of r²SCAN+rVV10's value.", "zero_point_term_to_add_eV": {"r²SCAN+rVV10": 0.04}}, {"quantity": "reaction energy", "definition": "The energy of the path's end less that of the reactants apart. It's negative where the step releases energy. The product is the minimum in which this path ends, and may not be the lowest.", "eV": {"r²SCAN+rVV10": -3.2, "HSE06-D3(BJ)": -3.38, "rev-vdW-DF2": -2.97, "RPBE": -2.09, "ωB97M-V on a cluster": -3.34}, "agreement": "The slab's 3 methods with dispersion agree on the sign, and span 0.41 eV, or 13% of r²SCAN+rVV10's value. RPBE, without dispersion, has the same sign as r²SCAN+rVV10.", "zero_point_term_to_add_eV": {"r²SCAN+rVV10": 0.04}}], "notes": ["No rate is given, since the barrier or the vibrations that were calculated don't support one.", "ωB97M-V on a cluster gave no energy for the saddle. A closed shell or a doublet on the cluster can't stand for the slab's spin.", "HSE06-D3(BJ)'s exact exchange is on VASP's coarser grid (PRECFOCK = Fast). "], "states": {"about": "All of these are r²SCAN+rVV10's, unless a key names another method. An atom's number is its place in the cell, and a bonded neighbour is any atom within about 1.3 times the sum of the covalent radii, which at a saddle can be a mere contact. Energies count from the surface before the step, with any arriving gas far away. An imaginary wavenumber is from DFT's curvature along a direction that the optimiser's model gave, so its size is roughly a lower limit. An atom's moment is that within its Voronoi cell. A slab's gap and edges are those of the whole thin slab at its k-points, surface states and underside included, so they aren't the material's own. Those points omit Γ, so they can overstate even the slab's gap, and serve only to compare states. Where a molecule has no bound empty level, its LUMO is a state of its box. The dipole is the whole cell's, and is positive where its positive end is on top. Bader's charges are left out where their basins were doubtful, and on a slab with covalent bonds between like atoms, where their signs can mislead. Hirshfeld's are on another scale, and are usually several times smaller. ", "in_order": [{"state": "the surface before the step", "is": "a minimum", "bonded_neighbours_Å": {"Si11": "Si12 2.30, Si23 2.38, Si27 2.38", "Si12": "Si11 2.30, Si28 2.33, Si24 2.33"}, "hirshfeld_charges_e": {"Si11": -0.09, "Si12": 0.09}, "gap_eV": {"r²SCAN+rVV10": 1.17, "HSE06-D3(BJ)": 1.56}, "band_edges_from_the_vacuum_eV": {"r²SCAN+rVV10": {"highest_filled": -5.15, "lowest_empty": -3.98}, "HSE06-D3(BJ)": {"highest_filled": -5.34, "lowest_empty": -3.78}}, "dipole_e_Å": 0.15}, {"state": "the arriving gas", "is": "a molecule of PCl₃", "lengths_Å": {"P159–Cl160": 2.05}, "bonded_neighbours_Å": {"P159": "Cl161 2.05, Cl162 2.05, Cl160 2.05", "Cl160": "P159 2.05"}, "hirshfeld_charges_e": {"P159": 0.24, "Cl160": -0.08}, "homo_lumo_gap_eV": {"r²SCAN+rVV10": 5.23, "HSE06-D3(BJ)": 6.05}}, {"state": "the path's start", "is": "a minimum", "energy_eV": -1.01, "lengths_Å": {"P159–Si11": 2.3, "Cl160–Si12": 4.31, "P159–Cl160": 2.01}, "bonded_neighbours_Å": {"Si11": "P159 2.30, Si27 2.37, Si23 2.37, Si12 2.38", "Si12": "Si28 2.38, Si11 2.38, Si24 2.39", "P159": "Cl161 2.01, Cl160 2.01, Cl162 2.02, Si11 2.30", "Cl160": "P159 2.01"}, "hirshfeld_charges_e": {"Si11": 0.01, "Si12": -0.13, "P159": 0.28, "Cl160": 0.01}, "gap_eV": {"r²SCAN+rVV10": 1.54, "HSE06-D3(BJ)": 1.96}, "dipole_e_Å": 0.47}, {"state": "the saddle", "is": "a saddle", "lengths_Å": {"P159–Si11": 2.34, "Cl160–Si12": 4.21, "P159–Cl160": 2.17}, "angles_deg": {"Cl160–P159–Si11": 107, "P159–Cl160–Si12": 61}, "bonded_neighbours_Å": {"Si11": "Si12 2.29, Si23 2.34, Si27 2.35, P159 2.34", "Si12": "Si11 2.29, Si28 2.32, Si24 2.32", "P159": "Cl161 2.05, Cl160 2.17, Cl162 2.22, Si11 2.34", "Cl160": "P159 2.17"}, "hirshfeld_charges_e": {"Si11": 0.02, "Si12": 0.01, "P159": 0.22, "Cl160": -0.13}, "moments_muB": {"cell": 0.0, "Si12": 0.62, "P159": -0.38, "Cl162": -0.22, "Cl160": -0.2}, "gap_eV": {"r²SCAN+rVV10": 1.05, "HSE06-D3(BJ)": 1.48}, "dipole_e_Å": -0.16}, {"state": "the path's end", "is": "a minimum", "energy_eV": -3.2, "lengths_Å": {"P159–Si11": 2.29, "Cl160–Si12": 2.09, "P159–Cl160": 3.63}, "bonded_neighbours_Å": {"Si11": "P159 2.29, Si27 2.35, Si23 2.36, Si12 2.40", "Si12": "Cl160 2.09, Si24 2.34, Si28 2.34, Si11 2.40", "P159": "Cl161 2.07, Cl162 2.08, Si11 2.29", "Cl160": "Si12 2.09"}, "hirshfeld_charges_e": {"Si11": 0.01, "Si12": 0.09, "P159": 0.13, "Cl160": -0.11}, "gap_eV": {"r²SCAN+rVV10": 1.95, "HSE06-D3(BJ)": 2.38}, "dipole_e_Å": -0.09}]}, "structures": {"about": "Positions in Å of the reacting groups and the atoms that hold them, with the vacuum along +z. The slab is periodic in its plane, so two bonded atoms may be printed a cell apart. The minima and saddles are r²SCAN+rVV10's.", "the path's start": "Si11 8.74 7.68 14.72; Si12 11.06 7.70 15.25; Si23 7.82 5.72 13.74; Si24 11.42 5.84 13.80; Si27 7.80 9.64 13.78; Si28 11.42 9.55 13.79; P159 7.98 7.46 16.88; Cl160 8.08 9.12 18.02; Cl161 8.98 6.09 17.95; Cl162 6.05 6.87 17.06", "the saddle": "Si11 8.53 7.68 14.80; Si12 10.82 7.70 14.79; Si23 7.80 5.70 13.77; Si24 11.44 5.71 13.76; Si27 7.78 9.66 13.79; Si28 11.44 9.67 13.75; P159 7.91 7.49 17.05; Cl160 8.70 9.23 18.09; Cl161 9.10 6.05 17.86; Cl162 6.04 6.30 16.97", "the path's end": "Si11 8.48 7.70 14.93; Si12 10.88 7.69 14.90; Si23 7.78 5.75 13.81; Si24 11.44 5.73 13.74; Si27 7.81 9.62 13.75; Si28 11.45 9.64 13.73; P159 8.04 8.19 17.13; Cl160 11.63 7.71 16.84; Cl161 8.22 6.32 17.98; Cl162 5.98 8.40 16.96"}, "run_times": ["relaxations with the learned potential PET-MAD and D3(BJ) (158 atoms): 69 s on 8 vCPUs (AMD EPYC).", "search for the step's paths with the learned potential PET-MAD and D3(BJ) (162 atoms): 8,952 s on 16 vCPUs (AMD EPYC).", "single points of a molecule or a capped cluster in HSE06-D3(BJ), ωB97M-V, r²SCAN+rVV10, in a triple-zeta basis, in PySCF, 2 runs (4 to 21 atoms): 34 to 269 s each on 8 vCPUs (AMD EPYC).", "single points of a molecule or a capped cluster in HSE06-D3(BJ), ωB97M-V, r²SCAN+rVV10, in a triple-zeta basis, in PySCF, 2 runs (25 atoms): 243 to 265 s each on 16 vCPUs (AMD EPYC)."]}